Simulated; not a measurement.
{"formula": "Fe4GaAl3", "space_group": "Pmmm", "property": "pair of antisites", "of": {"defect": "Al and Ga on each other's sites", "charge": 0}, "method": {"name": "r²SCAN supercell, relaxed in a fixed cell", "program": "dft", "known_error": "It wasn't checked against measurement; in our tests larger cells changed it by up to 0.52 eV, and may change it by more where the two atoms aren't neighbours or leave their sites."}, "notes": ["Two nearby atoms of unlike elements, from among Al, Fe and Ga, were exchanged in an antiferromagnetic supercell of 64 atoms that repeats every 10.5 Å, and all atoms were relaxed in the fixed cell.", "An element's sites are numbered in the order in which the structure lists them.", "The remaining notes are on the crystal's structure and ground state.", "r²SCAN can give a metal moments that are too large, or that the real one lacks, and can choose the wrong order."], "caution": "The crystal's structure or ground state is in some doubt; see the notes after the results.", "values": {"energy_to_exchange_two_nearby_atoms_eV": 0.01}, "structure": {"cell": {"a": 3.732, "b": 3.7, "c": 7.403}, "sites": [["Fe", "1a", 0, 0, 0], ["Fe", "1c", 0, 0, 0.5], ["Fe", "2r", 0, 0.5, 0.2508], ["Ga", "1f", 0.5, 0.5, 0], ["Al", "1h", 0.5, 0.5, 0.5], ["Al", "2s", 0.5, 0, 0.2485]], "relaxed_in": "r²SCAN", "starting_structure": "a calculated one from the Alexandria database"}, "ground_state": {"method": "r²SCAN", "program": "dft", "energy_above_hull_meV_per_atom": 0, "magnetic_order": "antiferromagnetic"}, "notes_on_the_results": {"notes": ["The cheapest pair is Al1–Ga (3.70 Å), whose exchange takes 0.01 eV.", "The mean distance to the atoms that were nearest to each site goes from 2.63 to 2.63 Å with Ga on Al1's site (8 Fe and 4 Al) and from 2.62 to 2.62 Å with Al on Ga's site (8 Fe and 4 Al).", "A learned potential (PET-OMat) gave DFT its first guesses, and found no other low minimum by pushing the atoms around this pair, leaving aside any in which it goes back. Also relaxed: Al2–Ga (2.61 Å), 0.03 eV higher; Al2–Fe1 (2.62 Å), 1.44 eV higher; Al2–Fe3 (2.63 Å), 1.48 eV higher; Al1–Fe3 (2.62 Å), 1.51 eV higher; Al2–Fe2 (2.64 Å), 1.51 eV higher; Al1–Fe2 (2.63 Å), 1.54 eV higher; Fe1–Ga (2.63 Å), 1.57 eV higher; Fe3–Ga (2.63 Å), 1.58 eV higher; Al1–Fe1 (4.54 Å), 1.67 eV higher; Fe2–Ga (4.54 Å), 1.80 eV higher. Part of that comparison is only on the relaxation's coarser k-points.", "The remaining notes are on the crystal's structure and ground state.", "The crystal's relaxation moved far from the starting structure."]}, "run_times": {"this_property": ["The learned potential PET-OMat, relaxations of a supercell with an antisite pair (64 atoms, 11 defect positions): 26 s on 16 vCPUs (Intel Xeon).", "r²SCAN relaxation in a fixed cell, 12 runs (64 atoms, 3×3×3 k-mesh, spin-polarised): from 1.9 min (6 steps) to 5.9 min (7 steps) on 16 vCPUs, summing to 41 min.", "r²SCAN single point, 4 runs (64 atoms, 3×3×3 k-mesh, spin-polarised): 68 s to 3.7 min each on 16 vCPUs, summing to 7.7 min.", "r²SCAN single point, 6 runs (spin-polarised): from 32 s (16 atoms, 108 k-points) to 5.5 min (64 atoms, 3×3×3 k-mesh) on 4 vCPUs, summing to 21 min.", "r²SCAN single point, 3 runs (64 atoms, spin-polarised): from 6 s (3×3×3 k-mesh) to 19 s (192 k-points) on one H100 GPU, summing to 39 s.", "Together these used 14 vCPU-hours and 39 s of an H100.", "Its runs, timed or not, include those on the perfect crystal."]}}